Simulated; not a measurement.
{"material": "amorphous SiO₂/largely crystalline HfO₂ with an oxide layer of 75% Nb and 25% Te", "family": "dipole layers between amorphous silica and largely crystalline hafnia", "design": {"dopant": "Te", "codopant": "Nb", "share": 75}, "added_cations_1e14_per_cm2": {"Nb": 5.44, "Te": 1.81}, "method": "Learned potentials made this structure. NEP89 quenched the two films, and PET-MAD relaxed them, and then, with every mass set to 25 u, melted the middle of the stack at 5000 K, held it at 3200 K for 4.5 ps, cooled it to 1400 K in 9 ps and then to 100 K, and relaxed it. r²SCAN at 500 eV (PAW, Γ point, dipole correction) then relaxed it for up to 12 steps, towards 0.12 eV/Å. Atoms tagged 0 stayed where the potentials put them, and those tagged 2 moved as one body. The undoped stacks' and crystalline oxides' values were calculated beforehand in the DFT code, with the same PAW files. A threshold shift is the vacuum step of a blank, which is the same stack with a layer of HfO₂, less this stack's.", "check_against_measurements": "This method missed its check: for six elements, differences between mean shifts were 0.32 V off, where 0.25 was allowed and predicting no change gives 0.44. That supports a large change's direction, and not its size. The other quantities are unchecked. No measured shift was compared for Nb. No measured shift was compared for Te.", "limits": "There is no silicon channel, gate metal or fixed charge, and the layer was put at the interface by hand. The potentials have no explicit long-range electrostatics. PET-MAD's energies favour large dipoles more than r²SCAN's do, so it probably exaggerates differences between layers. The slab's free faces can set its gap. The melt's height is fixed by an assumed volume for each oxide, which the added thickness mostly repeats.", "note": "This is one small glass. Its step scatters from glass to glass by 0.6 to 1.2 V, depending on the layer, so only the mean of many is a prediction. A state's shares are as the DFT code divides it among the atoms, and another division would give other shares.", "zero_of_the_shifts": "The blank only adds HfO₂ to HfO₂, which should shift nothing, yet its vacuum step lies 0.26 ± 0.05 V from that of the stack with no layer, for an unknown cause. So the zero of these shifts is unsure by about that much, and those from the blank were mostly more negative than the measured ones.", "threshold_shift_of_all_cells_V": {"mean": -0.487, "standard_error": 0.064, "cells": 126, "mean_from_the_stack_with_no_layer": -0.21}, "r2SCAN": {"vacuum_step_hafnia_less_silica_eV": -1.222, "slab_gap_eV": 3.396, "highest_filled_state_shares": {"O": 0.82, "Si": 0.0, "Hf": 0.03, "Nb": 0.02, "Te": 0.13}, "lowest_empty_state_shares": {"O": 0.32, "Si": 0.03, "Hf": 0.0, "Nb": 0.65, "Te": 0.0}, "threshold_shift_V": -0.396, "largest_force_left_eV_per_angstrom": 0.09, "dopants": {"Nb": {"effective_coordination_number": 4.58, "oxygen_bond_angstrom": 1.907, "share_of_its_oxygens_on_Si": 0.32, "share_of_its_oxygens_on_Hf": 0.32}, "Te": {"effective_coordination_number": 3.76, "oxygen_bond_angstrom": 1.99, "share_of_its_oxygens_on_Si": 0.25, "share_of_its_oxygens_on_Hf": 0.62}}, "Si_O_Si_bridges": 42, "oxygens_on_one_Si": 12, "O_O_bonds": 0}, "structure_from_the_learned_potentials": {"cell_angstrom": [10.5, 10.5, 30.0], "elements": "O O O O Si O Si O O O O O Si O O Si Si Si O Si Si O O O Si O Si O O Si O O O Si O O O O O Si Si O O Si O O O O O Si Si O O O O O O Si Si O Si O O O Si Si O O Si O O Si O O Hf Hf O O O O O O O O O Hf Hf O Hf O Hf Hf Hf Hf O O Hf O Hf O O O O O O O O Hf Hf O Hf Hf Hf O O O Hf O O O O O O Hf O Hf O O O O O O Hf Hf O O O Hf O O O O Hf Hf O Nb O O O Nb O O O O Te O O Te O O Nb O Nb Nb O Nb O O O O O", "tags": "101100001101111010111001000011101101111100010001011101000000111001010010112112121122211212111222212212111212222211222221211211111212212111122212111111111111111111111111111", "positions_angstrom": [[3.737, 7.574, 10.565], [8.443, 6.073, 7.864], [6.158, 4.411, 12.252], [5.189, 9.654, 11.789], [9.724, 2.888, 8.345], [2.887, 0.908, 8.049], [4.263, 3.494, 7.017], [10.034, 6.24, 5.854], [0.924, 9.351, 10.035], [1.828, 10.23, 12.416], [4.219, 4.968, 6.35], [9.836, 6.643, 10.288], [3.507, 1.827, 9.309], [5.141, 5.386, 9.968], [2.685, 7.096, 17.838], [7.697, 0.242, 5.875], [8.658, 2.117, 15.581], [8.454, 5.959, 6.23], [7.211, 1.003, 11.243], [2.498, 3.752, 11.39], [5.112, 3.629, 13.238], [3.634, 6.554, 8.212], [2.22, 6.694, 6.048], [9.804, 0.287, 11.556], [1.938, 1.7, 6.963], [7.77, 4.581, 5.64], [6.352, 8.117, 6.134], [4.83, 7.526, 5.99], [7.693, 5.34, 10.335], [5.884, 0.181, 10.731], [10.349, 5.731, 12.779], [3.028, 2.708, 6.261], [8.914, 8.886, 9.108], [8.974, 5.605, 9.339], [8.655, 2.882, 7.158], [9.161, 1.886, 9.523], [9.321, 1.348, 16.857], [3.668, 3.806, 12.513], [2.533, 2.37, 10.496], [8.775, 1.437, 11.034], [7.491, 9.409, 8.518], [9.236, 10.458, 5.431], [0.541, 7.594, 7.949], [0.557, 9.739, 11.565], [6.641, 9.567, 5.402], [3.904, 3.24, 8.61], [10.012, 4.357, 8.98], [6.499, 9.652, 9.705], [6.643, 8.289, 7.717], [3.714, 6.141, 9.779], [6.261, 5.564, 11.116], [5.412, 1.987, 13.155], [7.672, 0.173, 7.509], [0.238, 8.288, 12.222], [0.144, 10.117, 7.716], [0.609, 8.67, 5.547], [5.844, 3.1, 6.846], [0.024, 8.908, 8.797], [0.727, 7.261, 6.348], [7.322, 1.73, 5.323], [9.851, 6.988, 11.885], [1.111, 3.578, 12.242], [2.599, 5.112, 10.447], [1.306, 0.767, 5.791], [0.179, 10.134, 6.086], [4.643, 8.072, 11.836], [0.671, 2.4, 7.764], [8.434, 7.346, 12.614], [3.73, 6.478, 6.615], [7.495, 7.1, 5.588], [4.778, 1.109, 10.011], [7.357, 3.101, 6.229], [5.158, 7.23, 19.03], [7.881, 1.151, 14.496], [7.421, 7.123, 24.249], [0.9, 3.635, 20.564], [0.93, 5.194, 16.724], [8.569, 1.874, 24.677], [7.899, 3.363, 19.468], [8.895, 3.625, 22.864], [10.286, 3.745, 18.688], [7.492, 0.716, 19.094], [3.319, 5.37, 24.675], [0.922, 3.621, 22.671], [0.882, 8.873, 24.63], [9.222, 1.839, 18.977], [6.296, 10.439, 17.471], [8.57, 8.872, 24.677], [6.212, 3.766, 20.518], [6.17, 3.626, 22.665], [6.544, 7.3, 17.175], [3.704, 8.838, 18.723], [1.115, 7.019, 20.534], [7.422, 3.624, 24.251], [3.325, 8.877, 24.674], [6.129, 8.875, 24.619], [4.761, 8.876, 23.144], [6.96, 7.11, 15.206], [10.013, 8.874, 23.155], [3.324, 1.874, 24.673], [4.925, 5.402, 20.892], [3.641, 3.624, 22.856], [7.578, 9.011, 20.592], [0.314, 8.751, 17.176], [2.468, 8.357, 20.177], [3.645, 7.124, 22.864], [2.095, 2.8, 19.228], [4.76, 1.876, 23.144], [7.424, 0.122, 24.251], [0.88, 1.875, 24.632], [10.012, 1.875, 23.156], [2.174, 3.622, 24.254], [6.183, 0.078, 20.615], [5.343, 3.941, 18.7], [8.894, 7.127, 22.859], [6.124, 5.374, 24.621], [2.174, 7.124, 24.255], [6.171, 7.122, 22.663], [0.923, 7.126, 22.67], [5.067, 5.93, 16.914], [3.644, 0.126, 22.857], [5.419, 1.933, 21.014], [10.289, 6.899, 18.892], [2.179, 0.123, 24.256], [7.664, 9.083, 17.216], [6.397, 7.227, 20.63], [10.136, 8.504, 20.924], [3.348, 4.167, 17.273], [10.077, 2.121, 20.872], [0.877, 5.378, 24.623], [2.603, 10.117, 17.624], [8.567, 5.376, 24.674], [4.758, 5.373, 23.146], [3.956, 5.52, 18.77], [6.128, 1.876, 24.618], [5.067, 8.878, 21.053], [10.232, 5.296, 20.981], [5.93, 4.144, 16.668], [2.055, 7.757, 15.171], [8.897, 0.124, 22.865], [0.923, 0.123, 22.675], [6.172, 0.123, 22.664], [8.753, 5.257, 19.1], [10.008, 5.377, 23.15], [5.908, 7.012, 11.822], [8.471, 6.527, 14.355], [5.681, 1.197, 16.031], [7.484, 5.47, 20.69], [4.974, 10.467, 19.013], [9.932, 3.806, 13.126], [5.229, 4.042, 14.773], [3.687, 8.098, 13.121], [0.13, 0.403, 18.76], [9.847, 6.919, 15.461], [9.159, 8.7, 19.255], [7.517, 5.373, 17.462], [7.614, 3.141, 16.22], [5.984, 0.56, 14.264], [8.377, 4.708, 13.986], [7.826, 7.227, 18.996], [1.648, 3.537, 17.521], [3.864, 0.013, 14.493], [0.95, 0.112, 17.035], [1.136, 7.11, 16.606], [2.213, 5.346, 19.956], [2.514, 9.425, 14.051], [1.458, 2.016, 16.545], [9.92, 2.77, 14.687], [8.946, 2.792, 11.94], [1.13, 10.222, 15.122], [5.126, 8.849, 17.046]]}, "structure_after_r2SCAN": {"cell_angstrom": [10.5, 10.5, 30.0], "elements": "O O O O Si O Si O O O O O Si O O Si Si Si O Si Si O O O Si O Si O O Si O O O Si O O O O O Si Si O O Si O O O O O Si Si O O O O O O Si Si O Si O O O Si Si O O Si O O Si O O Hf Hf O O O O O O O O O Hf Hf O Hf O Hf Hf Hf Hf O O Hf O Hf O O O O O O O O Hf Hf O Hf Hf Hf O O O Hf O O O O O O Hf O Hf O O O O O O Hf Hf O O O Hf O O O O Hf Hf O Nb O O O Nb O O O O Te O O Te O O Nb O Nb Nb O Nb O O O O O", "tags": "101100001101111010111001000011101101111100010001011101000000111001010010112112121122211212111222212212111212222211222221211211111212212111122212111111111111111111111111111", "positions_angstrom": [[3.78, 7.597, 10.567], [8.443, 6.073, 7.864], [6.229, 4.429, 12.193], [5.221, 9.683, 11.779], [9.724, 2.888, 8.345], [2.887, 0.908, 8.049], [4.263, 3.494, 7.017], [10.034, 6.24, 5.854], [0.946, 9.373, 10.006], [1.907, 10.288, 12.33], [4.219, 4.968, 6.35], [9.913, 6.672, 10.244], [3.518, 1.826, 9.307], [5.196, 5.436, 9.94], [2.735, 7.184, 17.709], [7.697, 0.242, 5.875], [8.726, 2.137, 15.505], [8.454, 5.959, 6.23], [7.249, 1.016, 11.213], [2.558, 3.771, 11.386], [5.196, 3.646, 13.18], [3.634, 6.554, 8.212], [2.22, 6.694, 6.048], [9.839, 0.308, 11.547], [1.938, 1.7, 6.963], [7.77, 4.581, 5.64], [6.352, 8.117, 6.134], [4.83, 7.526, 5.99], [7.749, 5.398, 10.336], [5.911, 0.205, 10.719], [10.402, 5.79, 12.75], [3.028, 2.708, 6.261], [8.913, 8.883, 9.108], [9.014, 5.63, 9.329], [8.655, 2.882, 7.158], [9.176, 1.884, 9.513], [9.426, 1.318, 16.731], [3.735, 3.832, 12.495], [2.569, 2.379, 10.507], [8.809, 1.458, 11.031], [7.491, 9.409, 8.518], [9.236, 10.458, 5.431], [0.541, 7.594, 7.949], [0.61, 9.781, 11.537], [6.641, 9.567, 5.402], [3.904, 3.24, 8.61], [10.012, 4.357, 8.98], [6.5, 9.655, 9.699], [6.643, 8.289, 7.717], [3.754, 6.168, 9.779], [6.31, 5.61, 11.093], [5.487, 2.013, 13.077], [7.672, 0.173, 7.509], [0.321, 8.329, 12.2], [0.144, 10.117, 7.716], [0.609, 8.67, 5.547], [5.844, 3.1, 6.846], [0.024, 8.908, 8.797], [0.727, 7.261, 6.348], [7.322, 1.73, 5.323], [9.932, 7.036, 11.838], [1.169, 3.629, 12.233], [2.654, 5.124, 10.439], [1.306, 0.767, 5.791], [0.179, 10.134, 6.086], [4.682, 8.099, 11.84], [0.671, 2.4, 7.764], [8.497, 7.418, 12.52], [3.73, 6.478, 6.615], [7.495, 7.1, 5.588], [4.809, 1.127, 9.986], [7.357, 3.101, 6.229], [5.218, 7.328, 18.892], [7.911, 1.223, 14.426], [7.482, 7.217, 24.121], [0.948, 3.715, 20.436], [0.96, 5.281, 16.593], [8.629, 1.967, 24.548], [7.96, 3.474, 19.361], [8.956, 3.718, 22.736], [10.339, 3.831, 18.555], [7.527, 0.835, 18.978], [3.379, 5.463, 24.546], [0.982, 3.714, 22.543], [0.943, 8.966, 24.501], [9.264, 1.94, 18.836], [6.335, 10.537, 17.359], [8.631, 8.965, 24.549], [6.267, 3.863, 20.394], [6.23, 3.719, 22.536], [6.595, 7.4, 17.044], [3.736, 8.934, 18.566], [1.172, 7.105, 20.391], [7.482, 3.717, 24.122], [3.385, 8.97, 24.545], [6.189, 8.968, 24.49], [4.821, 8.969, 23.015], [6.99, 7.211, 15.069], [10.073, 8.967, 23.026], [3.384, 1.967, 24.545], [4.976, 5.497, 20.76], [3.701, 3.717, 22.728], [7.625, 9.114, 20.46], [0.334, 8.885, 17.05], [2.518, 8.442, 20.041], [3.705, 7.218, 22.736], [2.137, 2.878, 19.11], [4.821, 1.969, 23.015], [7.485, 0.216, 24.122], [0.94, 1.968, 24.503], [10.072, 1.968, 23.028], [2.234, 3.716, 24.126], [6.214, 0.181, 20.487], [5.403, 4.026, 18.573], [8.954, 7.22, 22.73], [6.184, 5.468, 24.493], [2.234, 7.217, 24.126], [6.231, 7.216, 22.534], [0.984, 7.22, 22.542], [5.147, 5.995, 16.794], [3.704, 0.22, 22.729], [5.456, 2.031, 20.885], [10.376, 6.985, 18.722], [2.239, 0.217, 24.127], [7.7, 9.18, 17.12], [6.438, 7.326, 20.503], [10.174, 8.563, 20.79], [3.366, 4.289, 17.176], [10.104, 2.222, 20.74], [0.937, 5.471, 24.494], [2.65, 10.209, 17.494], [8.627, 5.47, 24.545], [4.818, 5.467, 23.017], [4.004, 5.616, 18.632], [6.188, 1.97, 24.489], [5.127, 8.97, 20.936], [10.272, 5.388, 20.841], [6.056, 4.221, 16.591], [2.043, 7.859, 15.098], [8.957, 0.217, 22.736], [0.983, 0.216, 22.546], [6.232, 0.216, 22.536], [8.827, 5.359, 18.995], [10.068, 5.47, 23.021], [5.95, 7.04, 11.826], [8.512, 6.604, 14.263], [5.715, 1.309, 15.94], [7.522, 5.568, 20.564], [5.017, 10.543, 18.888], [9.982, 3.859, 13.094], [5.366, 4.062, 14.706], [3.737, 8.129, 13.128], [0.227, 0.556, 18.677], [9.865, 7.018, 15.387], [9.194, 8.815, 19.147], [7.612, 5.491, 17.316], [7.747, 3.143, 16.277], [5.998, 0.595, 14.206], [8.429, 4.763, 13.949], [7.908, 7.32, 18.899], [1.681, 3.627, 17.401], [3.933, 0.11, 14.409], [0.976, 0.224, 16.939], [1.136, 7.198, 16.534], [2.25, 5.431, 19.819], [2.561, 9.509, 13.992], [1.545, 2.108, 16.419], [9.986, 2.822, 14.643], [8.995, 2.816, 11.924], [1.183, 10.333, 15.001], [5.17, 8.95, 16.9]]}, "run_times": ["melt and quench of 2 cells with the learned potential PET-MAD, 64 runs (171 atoms): 3,088 to 7,959 s each on 4 vCPUs (AMD EPYC, Intel Xeon).", "r²SCAN relaxation, 128 runs (171 atoms): 127 to 1,144 s each on 16 vCPUs (AMD EPYC, Intel Xeon).", "HSE06 single point, 4 runs (171 atoms): 452 to 833 s each on 16 vCPUs (AMD EPYC, Intel Xeon)."]}